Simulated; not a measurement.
{"formula": "VMnPd3", "space_group": "C2/c", "property": "relaxed structure and formation energy", "method": {"name": "r²SCAN", "program": "dft", "known_error": "On magnetic metals in our tests, it missed measured formation enthalpies by 0.08 eV per atom and volumes by 2% on average. Its competing phases and elements may have used any of our builds. Put on one zero, their energies agreed within 0.13 meV per atom in nine of ten, but about one magnetic run in fifty ended in another state."}, "notes": ["A learned potential took the relaxation's first steps, and DFT finished it. No distortion of lower symmetry was looked for, except any that an order of spins or orbitals brings, so the crystal may be unstable against one.", "The hull is built from a list of measured and predicted phases of these elements, in the same method. Most of those were relaxed by a learned potential and then loosely by DFT, which in a few left the potential's cell as it was.", "In our tests the cohesive energies of 22 transition metals missed by 0.4 eV per atom on average, and a compound carries its elements' errors in proportion.", "The states at the Fermi level are averaged over about 0.1 eV.", "A label such as Pd1 counts that element's sites, in the structure's order.", "The formation energy is relative to bcc V, antiferromagnetic δ-Mn (lower in r²SCAN than its usual form) and fcc Pd (ferromagnetic in r²SCAN, unlike the real metal; the moments lower that metal by about 10 meV per Pd atom).", "Our list of phases has no other structure of this formula, so none was compared.", "r²SCAN can give a metal moments that are too large, or that the real one lacks, and can choose the wrong order."], "structure": {"cell": {"a": 4.69, "b": 13.962, "c": 4.687, "beta": 107.35}, "sites": [["V", "4e", 0, 0.1471, 0.25], ["Mn", "4e", 0, 0.3519, 0.25], ["Pd", "4e", 0, 0.5535, 0.25], ["Pd", "4e", 0, 0.7501, 0.25], ["Pd", "4e", 0, 0.9472, 0.25]], "relaxed_in": "r²SCAN", "before_relaxation": {"source": "a calculated one from the Alexandria database", "space_group": "C2/c", "cell": {"a": 4.697, "b": 14.057, "c": 4.701, "beta": 107.83}, "sites": [["V", "4e", 0, 0.1471, 0.25], ["Mn", "4e", 0, 0.3516, 0.25], ["Pd", "4e", 0, 0.5547, 0.25], ["Pd", "4e", 0, 0.7504, 0.25], ["Pd", "4e", 0, 0.9464, 0.25]]}}, "values": {"formation_energy_eV_per_atom": -0.359, "energy_above_hull_meV_per_atom": 47, "cohesive_energy_eV_per_atom": 4.4, "band_gap_eV": 0.0, "states_at_fermi_level_per_eV_per_atom": 0.59, "unenhanced_sommerfeld_coefficient_mJ_per_K2_per_mol_of_atoms": 1.39, "density_g_per_cm3": 9.64, "volume_Å3_per_atom": 14.65, "magnetic_order": "antiferromagnetic", "kind_of_order_is_decided_in_this_method": true, "net_moment_μB_per_formula_unit": 0.0, "dimensions_of_bonding": 3, "is_polar": false, "nearest_neighbours_Å": {"V–Pd": 2.68, "Mn–Pd": 2.69}, "neighbours": {"V": "9 Pd at 2.68 to 2.79 Å and 3 Mn (2 at 2.78 and 1 at 2.86 Å) [cuboctahedron]", "Mn": "9 Pd at 2.69 to 2.82 Å and 3 V (2 at 2.78 and 1 at 2.86 Å) [cuboctahedron]", "Pd1": "2 V at 2.68 Å, 3 Mn (2 at 2.69 and 1 at 2.82 Å) and 7 Pd (1 at 2.74 and 6 at 2.78 Å) [cuboctahedron]", "Pd2": "4 Mn at 2.74 Å, 4 Pd (1 at 2.74, 1 at 2.75 and 2 at 2.78 Å) and 4 V at 2.75 Å [cuboctahedron]", "Pd3": "3 V (2 at 2.69 and 1 at 2.79 Å), 2 Mn at 2.70 Å and 7 Pd (1 at 2.75, 2 at 2.77 and 4 at 2.78 Å) [cuboctahedron]"}, "shortest_distances_of_other_pairs_Å": {"Mn–Mn": 3.98, "V–V": 4.0}, "lowest_mixture_of_other_formulas": [{"formula": "VPd2", "space_group": "Immm", "share_of_atoms": 0.6, "formation_energy_eV_per_atom": -0.314, "structure_is_from": "the Materials Project"}, {"formula": "MnPd", "space_group": "P4/mmm", "share_of_atoms": 0.4, "formation_energy_eV_per_atom": -0.544, "structure_is_from": "the Materials Project"}], "energy_above_that_mixture_meV_per_atom": 47}, "run_times": {"relaxation_and_ground_state": ["The learned potential PET-OMat, first guess at the structure, which DFT may not use (10 atoms): 9 s on 4 vCPUs (Intel Xeon).", "r²SCAN single point (10 atoms, 60 k-points, spin-polarised): 15 s on 4 vCPUs (AMD EPYC).", "r²SCAN single point, 37 runs (spin-polarised): from 9 s (10 atoms, 240 k-points, light settings) to 69 s (20 atoms, 324 k-points) on 16 vCPUs, summing to 15 min.", "r²SCAN relaxation, 4 runs (spin-polarised): from 27 s (10 atoms, 256 k-points, 6 steps) to 1.8 min (20 atoms, 140 k-points, 6 steps) on 16 vCPUs, summing to 3.8 min.", "r²SCAN single point with band energies, 2 runs (20 atoms, 324 k-points, spin-polarised): 1.9 min (bands at 214 k-points) and 2.3 min (bands at 213 k-points) on 16 vCPUs (AMD EPYC).", "Together these used 6.2 vCPU-hours."]}}